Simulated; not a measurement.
{"formula": "Ca3Mg2In4", "space_group": "C2/m", "property": "relaxed structure and formation energy", "method": {"name": "r²SCAN", "program": "dft", "known_error": "On alloys and other crystals with few anions or none in our tests, it missed measured formation enthalpies by 0.05 eV per atom and volumes by 1.5% on average. Its competing phases and elements may have used any of our builds. Put on one zero, their energies agreed within 0.13 meV per atom in nine of ten, but about one magnetic run in fifty ended in another state."}, "notes": ["The hull is built from a list of measured and predicted phases of these elements, in the same method. Most of those were relaxed by a learned potential and then loosely by DFT, which in a few left the potential's cell as it was.", "The states at the Fermi level are averaged over about 0.1 eV.", "A label such as Ca1 counts that element's sites, in the structure's order.", "The formation energy is relative to fcc Ca, hcp Mg and tetragonal In.", "Our list of phases has no other structure of this formula, so none was compared."], "structure": {"cell": {"a": 11.42, "b": 5.009, "c": 9.494, "beta": 117.01}, "sites": [["Ca", "2a", 0, 0, 0], ["Ca", "4i", 0.3462, 0, 0.3262], ["Mg", "4i", 0.3513, 0, 0.6791], ["In", "4i", 0.0495, 0, 0.378], ["In", "4i", 0.2504, 0, 0.9144]], "relaxed_in": "r²SCAN", "before_relaxation": {"source": "a calculated one from the Alexandria database", "space_group": "C2/m", "cell": {"a": 11.378, "b": 5.07, "c": 9.566, "beta": 117.82}, "sites": [["Ca", "2a", 0, 0, 0], ["Ca", "4i", 0.341, 0, 0.3299], ["Mg", "4i", 0.366, 0, 0.6948], ["In", "4i", 0.0504, 0, 0.3795], ["In", "4i", 0.2563, 0, 0.9195]]}}, "values": {"formation_energy_eV_per_atom": -0.456, "energy_above_hull_meV_per_atom": 21, "cohesive_energy_eV_per_atom": 2.6, "band_gap_eV": 0.0, "states_at_fermi_level_per_eV_per_atom": 0.32, "unenhanced_sommerfeld_coefficient_mJ_per_K2_per_mol_of_atoms": 0.75, "density_g_per_cm3": 4.31, "volume_Å3_per_atom": 26.88, "magnetic_order": "none", "dimensions_of_bonding": 3, "is_polar": false, "nearest_neighbours_Å": {"Mg–In": 2.9, "Ca–In": 3.23}, "neighbours": {"Ca1": "8 In (2 at 3.31, 2 at 3.37 and 4 at 3.60 Å), 4 Mg at 3.71 Å and 2 Ca at 3.76 Å", "Ca2": "8 In at 3.23 to 3.64 Å, 4 Mg (1 at 3.32, 2 at 3.36 and 1 at 3.48 Å) and 2 Ca at 3.56 and 3.76 Å", "Mg": "4 In (2 at 2.90, 1 at 2.94 and 1 at 3.33 Å) and 6 Ca at 3.32 to 3.71 Å", "In1": "3 Mg (2 at 2.90 and 1 at 3.33 Å), 2 In at 3.00 and 3.29 Å and 6 Ca at 3.30 to 3.64 Å", "In2": "1 Mg at 2.94 Å, 3 In (2 at 2.99 and 1 at 3.29 Å) and 6 Ca at 3.23 to 3.60 Å"}, "lowest_mixture_of_other_formulas": [{"formula": "CaMgIn", "space_group": "P-62m", "share_of_atoms": 0.667, "formation_energy_eV_per_atom": -0.419, "structure_is_from": "OQMD"}, {"formula": "CaIn2", "space_group": "P6_3/mmc", "share_of_atoms": 0.333, "formation_energy_eV_per_atom": -0.594, "structure_is_from": "the Materials Project"}], "energy_above_that_mixture_meV_per_atom": 21}, "notes_on_the_results": {"notes": ["DFT reaches this structure both by itself and after a learned potential has taken the relaxation's first steps. No distortion of lower symmetry was looked for, except any that an order of spins or orbitals brings, so the crystal may be unstable against one.", "The relaxed crystal is itself among the listed phases, one from Alexandria.", "No moments survive from a start with parallel spins."]}, "run_times": {"relaxation_and_ground_state": ["The learned potential PET-MAD, first guess at the structure, which DFT may not use (9 atoms): 11 s on 4 vCPUs (Intel Xeon).", "r²SCAN single point, 3 runs (9 atoms): from 11 s (144 k-points, light settings) to 35 s (48 k-points, spin-polarised) on 4 vCPUs (AMD EPYC), summing to 67 s.", "r²SCAN single point, 2 runs (9 atoms): 8 s (144 k-points, spin-polarised, light settings) and 12 s (400 k-points) on 16 vCPUs (AMD EPYC).", "r²SCAN relaxation, 2 runs (9 atoms, 5 steps): 8 s (72 k-points) and 14 s (192 k-points) on 16 vCPUs (AMD EPYC).", "r²SCAN single point with band energies (9 atoms, 192 k-points, bands at 298 k-points): 14 s on 16 vCPUs (AMD EPYC).", "Together these used 20 vCPU-minutes."]}}